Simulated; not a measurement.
{"formula": "LaAu4Al8Ge", "space_group": "I4/mmm", "property": "relaxed structure and formation energy", "method": {"name": "r²SCAN", "program": "our DFT code", "known_error": "On alloys and other crystals with few anions or none in our tests, it missed measured formation enthalpies by 0.05 eV per atom and volumes by 1.5% on average. Its competing phases and elements may have used any of our builds. Put on one zero, their energies agreed within 0.13 meV per atom in nine of ten, but about one magnetic run in fifty ended in another state."}, "notes": ["A learned potential took the relaxation's first steps, and DFT finished it. No distortion of lower symmetry was looked for, except any that an order of spins or orbitals brings, so the crystal may be unstable against one.", "The values with spin–orbit coupling rest on a further run, with no atom moved. All the others leave it out. In our tests on six compounds, our DFT code and VASP differed by 0.01 eV per atom on average in the coupling's effect on the formation energy.", "The hull is built from a list of measured and predicted phases of these elements, in the same method. Most of those were relaxed by a learned potential and then loosely by DFT, which in a few left the potential's cell as it was.", "In our tests the cohesive energies of 22 transition metals missed by 0.4 eV per atom on average, and a compound carries its elements' errors in proportion.", "The states at the Fermi level are averaged over about 0.1 eV.", "A label such as Au1 counts that element's sites, in the structure's order.", "The formation energy is relative to double hcp La, fcc Au, fcc Al and diamond Ge.", "Our list of phases has no other structure of this formula, so none was compared."], "structure": {"cell": {"a": 6.073, "c": 28.672}, "sites": [["La", "4d", 0, 0.5, 0.25], ["Au", "2a", 0, 0, 0], ["Au", "2b", 0, 0, 0.5], ["Au", "4e", 0, 0, 0.2043], ["Au", "8g", 0, 0.5, 0.1039], ["Al", "16m", 0.2473, 0.2473, 0.1539], ["Al", "16m", 0.2497, 0.2497, 0.4483], ["Ge", "4e", 0, 0, 0.2939]], "relaxed_in": "r²SCAN", "before_relaxation": {"source": "a guess, made by putting other elements into another crystal's structure, and relaxing or resizing it with learned potentials", "space_group": "I4/mmm", "cell": {"a": 6.083, "c": 28.763}, "sites": [["La", "4d", 0, 0.5, 0.25], ["Au", "2a", 0, 0, 0], ["Au", "2b", 0, 0, 0.5], ["Au", "4e", 0, 0, 0.2035], ["Au", "8g", 0, 0.5, 0.1045], ["Al", "16m", 0.249, 0.249, 0.1546], ["Al", "16m", 0.2497, 0.2497, 0.4485], ["Ge", "4e", 0, 0, 0.293]]}}, "values": {"formation_energy_eV_per_atom": -0.596, "energy_above_hull_meV_per_atom": 0, "cohesive_energy_eV_per_atom": 4.18, "band_gap_eV": 0.0, "states_at_fermi_level_per_eV_per_atom": 0.24, "unenhanced_sommerfeld_coefficient_mJ_per_K2_per_mol_of_atoms": 0.57, "density_g_per_cm3": 7.63, "volume_Å3_per_atom": 18.89, "magnetic_order": "none", "formation_energy_with_spin_orbit_eV_per_atom": -0.634, "band_gap_with_spin_orbit_eV": 0.0, "states_at_fermi_level_with_spin_orbit_per_eV_per_atom": 0.24, "dimensions_of_bonding": 3, "is_polar": false, "nearest_neighbours_Å": {"Au–Al": 2.57, "Au–Ge": 2.57, "La–Ge": 3.29}, "neighbours": {"La": "4 Ge at 3.29 Å, 4 Au at 3.31 Å and 8 Al at 3.49 Å", "Au1, Au2 and Au4": "8 Al at 2.58 to 2.62 Å [cube]", "Au3": "4 Al at 2.57 Å, 1 Ge at 2.57 Å and 4 La at 3.31 Å", "Al1": "3 Au (1 at 2.57 and 2 at 2.58 Å), 1 Ge at 2.64 Å, 5 Al (1 at 2.93, 2 at 3.00 and 2 at 3.07 Å) and 2 La at 3.49 Å", "Al2": "4 Au (2 at 2.61 and 2 at 2.62 Å) and 6 Al at 2.93 to 3.04 Å", "Ge": "1 Au at 2.57 Å, 4 Al at 2.64 Å and 4 La at 3.29 Å"}, "lowest_mixture_of_other_formulas": [{"formula": "LaAu2Al4Ge", "space_group": "P4/nmm", "share_of_atoms": 0.571, "formation_energy_eV_per_atom": -0.674, "structure_is_by_analogy": true}, {"formula": "AuAl2", "space_group": "Fm-3m", "share_of_atoms": 0.429, "formation_energy_eV_per_atom": -0.483, "structure_is_from": "the Materials Project"}], "energy_above_that_mixture_meV_per_atom": -4}, "notes_on_the_results": {"notes": ["The relaxed crystal is itself among the listed phases, one built by analogy with a form of SmAu₄Al₈Si.", "No lower state came from starting with parallel spins."]}, "run_times": {"relaxation_and_ground_state": ["The learned potential PET-MAD, first guess at the structure, which DFT may not use (28 atoms): 11 s on 4 vCPUs (AMD EPYC).", "Our DFT code, r²SCAN single point, 2 runs (28 atoms): 24 s (64 k-points, light settings) and 25 s (25 k-points, spin-polarised) on 4 vCPUs (Intel Xeon).", "Our DFT code, r²SCAN single point, 3 runs (28 atoms): from 15 s to 15 s (both of those: 64 k-points, spin-polarised, light settings) on 16 vCPUs (Intel Xeon), summing to 45 s.", "Our DFT code, r²SCAN relaxation, 2 runs (28 atoms): 17 s (72 k-points, 6 steps) and 33 s (243 k-points, 4 steps) on 16 vCPUs (Intel Xeon).", "Our DFT code, r²SCAN single point with band energies (28 atoms, 100 k-points, bands at 60 k-points): 22 s on 16 vCPUs (Intel Xeon).", "Our DFT code, r²SCAN single point with density of states (28 atoms, 49 k-points, 392-point k-mesh for the density of states): 17 s on 16 vCPUs (Intel Xeon).", "Our DFT code, r²SCAN+SOC single point with density of states (28 atoms, 49 k-points, 392-point k-mesh for the density of states): 31 s on 16 vCPUs (AMD EPYC).", "Together these used 48 vCPU-minutes."]}}